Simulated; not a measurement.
{"formula": "InAl4Sb5", "space_group": "Imm2", "property": "lattice thermal conductivity", "of": {"temperature_K": 600}, "method": {"name": "the phonons' Boltzmann equation with three-phonon, four-phonon and isotope scattering, and wave-like tunnelling between branches, on forces from r²SCAN+rVV10", "program": "The DFT code, phono3py 4.13 and FourPhonon 1.3, with our own scripts for the force constants", "known_error": "In our test of r²SCAN near 300 K on 44 crystals that are bonded in three dimensions, it lay typically 13% above single crystals' measured values and 50% above polycrystals', and one in ten was off by a factor of 2."}, "notes": ["In and Al are ordered here on sites with like surroundings, over which a real sample may mix them at random. The conductivity is the ordered model's. Scattering by disorder is left out, so the disordered alloy's may be several times lower, above all where it mixes unlike masses.", "The conductivity is a mean over directions, for the perfect lattice as it is at 0 K, whether or not that survives to this temperature.", "The force constants were fitted to the forces in 142 randomly displaced supercells, with Born charges found by perturbation theory with r²SCAN.", "The strongest bonds set the cubic forces' share, which says little of a loosely held atom.", "The carriers' medians are weighted by the heat that each mode carries, and that of the free path needn't be the product of the other two. These medians follow whichever modes still carry the heat, so more scattering can raise them.", "Branches are counted from the lowest at each wavevector.", "The phonons' mesh has 990 wavevectors, and a listed mode's share of the heat is that of all its equivalent wavevectors together. The modes nearest Γ also stand for the longer waves that the mesh misses, so their shares, and those of the lowest frequencies, depend on the mesh. The four-phonon rates are sampled at random, so the lifetime and share of a mode that is scattered mostly that way can be far off.", "Tunnelling between branches is in the conductivity, and is left out of the shares of the heat and of the medians.", "The grains' walls are taken to scatter every phonon. The values by axis within one grain have the bulk crystal's tunnelling.", "An element's sites are numbered in the order in which the structure lists them.", "Wavevectors q are in the reciprocal axes of the conventional cell. After ≡ comes the shortest equivalent one.", "The values leave out spin–orbit coupling.", "The remaining notes are on the crystal's structure and ground state.", "The gap in r²SCAN+rVV10 is typically 20 to 30% too narrow, by our tests.", "With spin–orbit coupling a gap in r²SCAN+rVV10 is usually too narrow, so it needn't be nearer the real one than the gap without."], "values": {"conductivity_W_per_m_K": 8.4, "conductivity_by_axis_W_per_m_K": {"a": 10, "b": 7.1, "c": 8.0}, "isotopically_pure_conductivity_W_per_m_K": 8.5, "conductivity_in_100_nm_grains_W_per_m_K": 3.7, "conductivity_by_axis_within_one_100_nm_grain_W_per_m_K": {"a": 5.1, "b": 2.6, "c": 3.4}, "frequency_below_which_heat_is_carried_in_100_nm_grains_cm-1": {"50%": 62, "90%": 115}, "percent_of_heat_by_the_lowest_three_branches_in_100_nm_grains": 39, "lattice_thermal_diffusivity_mm2_per_s": 6.3, "isochoric_heat_capacity_MJ_per_m3_K": 1.34, "heat_carriers": {"median_free_path_nm": 230, "median_speed_km_per_s": 2.3, "median_lifetime_ps": 100, "percent_of_heat_capacity_that_carries_half_the_heat": 0.59}, "frequency_below_which_heat_is_carried_cm-1": {"50%": 33, "90%": 91}, "percent_of_heat_by_frequency_cm-1": {"0 to 20": 20, "20 to 40": 43, "40 to 60": 12, "60 to 80": 11, "80 to 100": 7, "100 to 120": 4, "over 120": 4}, "percent_of_heat_by_branch": {"1": 25, "2": 25, "3": 19, "4": 4, "5": 2, "6": 3, "7 to 30": 23}, "modes_that_carry_the_most_heat": [{"branch": 3, "at": "q = (0, 1/3, 0)", "equivalent_wavevectors": 2, "frequency_cm-1": 23, "speed_km_per_s": 4.5, "lifetime_ps": 230, "percent_of_heat": 2.8}, {"branch": 3, "at": "q = (1/15, 0, 0)", "equivalent_wavevectors": 2, "frequency_cm-1": 23, "speed_km_per_s": 4.4, "lifetime_ps": 220, "percent_of_heat": 2.7}, {"branch": 3, "at": "q = (0, 1/3, 1/11)", "equivalent_wavevectors": 4, "frequency_cm-1": 33, "speed_km_per_s": 4.6, "lifetime_ps": 120, "percent_of_heat": 2.5}, {"branch": 3, "at": "q = (1/15, 1/3, 0)", "equivalent_wavevectors": 4, "frequency_cm-1": 30, "speed_km_per_s": 4.0, "lifetime_ps": 140, "percent_of_heat": 2.5}, {"branch": 3, "at": "q = (0, 0, 1/11)", "equivalent_wavevectors": 2, "frequency_cm-1": 20, "speed_km_per_s": 4.2, "lifetime_ps": 200, "percent_of_heat": 2.1}, {"branch": 1, "at": "q = (1/15, 1/3, 1/11)", "equivalent_wavevectors": 8, "frequency_cm-1": 18, "speed_km_per_s": 2.2, "lifetime_ps": 220, "percent_of_heat": 2.0}, {"branch": 1, "at": "q = (1/15, 1/3, 0)", "equivalent_wavevectors": 4, "frequency_cm-1": 19, "speed_km_per_s": 2.5, "lifetime_ps": 300, "percent_of_heat": 2.0}, {"branch": 2, "at": "q = (1/15, 1/3, 0)", "equivalent_wavevectors": 4, "frequency_cm-1": 20, "speed_km_per_s": 2.6, "lifetime_ps": 270, "percent_of_heat": 1.9}], "heat_capacity_weighted_anharmonic_linewidth_percent_of_frequency": 1.1, "cubic_forces_at_classical_thermal_displacements_percent_of_harmonic": 24, "four_phonon_percent_of_heat_carrying_phonons_scattering": 23, "tunnelling_percent_of_conductivity": 2}, "structure": {"cell": {"a": 4.401, "b": 22.021, "c": 6.23}, "sites": [["In", "2a", 0, 0, 0], ["Al", "4d", 0, 0.2021, 0.0005], ["Al", "4d", 0, 0.3975, 0.9989], ["Sb", "2b", 0, 0.5, 0.2244], ["Sb", "4d", 0, 0.1053, 0.2564], ["Sb", "4d", 0, 0.3, 0.2548]], "relaxed_in": "r²SCAN+rVV10", "starting_structure": "a calculated one, made by putting other elements into a structure from the Materials Project or the Crystallography Open Database and relaxing it with the learned potential PET-OMat"}, "ground_state": {"method": "r²SCAN+rVV10", "program": "dft", "energy_above_hull_meV_per_atom": 3, "magnetic_order": "none"}, "notes_on_the_results": {"notes": ["The conductivity would be 40% higher without four-phonon scattering, and unchanged in the relaxation-time approximation.", "Our own correction for the longest sound waves, which phono3py's mesh samples poorly, gives 14% of the conductivity.", "Tunnelling isn't calculated again for the mean values without four-phonon scattering, with one isotope of each element and in grains, but is held at 0.18 W/(m K).", "By the fitted force constants, the lowest optical mode at Γ is 43 cm⁻¹, moving the atoms mostly along a, with 57% of its kinetic energy on Sb (32% on Sb1 and 19% on Sb3) and 38% on In; and the lowest mode of the waves that double the cell, at the zone-boundary point q = (0, 0, 1) ≡ (0, 1, 0), is 28 cm⁻¹, moving the atoms mostly along a, with 60% of its kinetic energy on Sb (33% on Sb1 and 23% on Sb2) and 34% on In. Under 40 cm⁻¹ the fit can be off by tens of cm⁻¹, and can hide a weak instability.", "A separate calculation of its harmonic spectrum, by frozen waves, found no imaginary mode at its own wavevectors."]}, "run_times": {"this_property": ["Drawing of randomly displaced supercells: 1 s on 4 vCPUs (AMD EPYC).", "r²SCAN+rVV10 single point, 146 runs: from 8 s (30 atoms, 8 k-points) to 24 s (50 atoms, 2×2×2 k-mesh) on 16 vCPUs (AMD EPYC), summing to 33 min.", "r²SCAN DFPT permittivity and Born charges with their ground state (10 atoms, 80 k-points, 280-point k-mesh for the density and further k-points of its own for the field's response): 1.8 min on 16 vCPUs (AMD EPYC).", "phono3py and FourPhonon, phonon Boltzmann transport with three-phonon scattering and randomly sampled four-phonon processes, after a fit of force constants to given forces (10 atoms, 990 three-phonon q-points): 3.7 min on 16 vCPUs (Intel Xeon).", "Together these used 10 vCPU-hours."]}}